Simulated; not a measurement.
{"formula": "Sc3MnNi8", "space_group": "R3m", "property": "plasma frequency and Fermi velocity", "method": {"name": "r²SCAN", "program": "The DFT code and BoltzTraP2 26.3.1", "known_error": "In our tests on 28 metals, its plasma frequencies missed the measured ones by 13% in the median and were mostly too high, most of all in the magnets Fe and FeSn, at 1.7 and 2.6 times the measured."}, "notes": ["BoltzTraP2 interpolated the bands from 396 irreducible k-points. The sums over the Fermi surface are at 300 K, without spin–orbit coupling. The plasma frequency is Drude's, unscreened. All electrons are taken to have one mean free path λ, which isn't calculated. Correlations that make electrons heavier are left out.", "These are the figures of the magnetic order that is given, and can change much with that order.", "The remaining notes are on the crystal's structure and ground state.", "r²SCAN can give a metal moments that are too large, or that the real one lacks, and can choose the wrong order."], "values": {"plasma_frequency_eV": 3.14, "rms_fermi_velocity_1e5_m_per_s": 3.01, "resistivity_times_mean_free_path_1e-16_ohm_m2": 15.9, "lowest_plasma_frequency_eV": 3.14, "highest_plasma_frequency_eV": 3.15, "resistivity_times_mean_free_path_along_best_axis_1e-16_ohm_m2": 15.9, "resistivity_times_mean_free_path_along_worst_axis_1e-16_ohm_m2": 16.0, "spin_polarisation_of_current_percent": -12}, "structure": {"cell": {"a": 4.798, "c": 23.556}, "sites": [["Sc", "3a", 0, 0, 0], ["Sc", "3a", 0, 0, 0.1281], ["Sc", "3a", 0, 0, 0.51], ["Mn", "3a", 0, 0, 0.6317], ["Ni", "3a", 0, 0, 0.3166], ["Ni", "3a", 0, 0, 0.8167], ["Ni", "9b", 0.1672, 0.8328, 0.3997], ["Ni", "9b", 0.1675, 0.8325, 0.9006]], "relaxed_in": "r²SCAN", "starting_structure": "a calculated one from the Alexandria database"}, "ground_state": {"method": "r²SCAN", "program": "dft", "energy_above_hull_meV_per_atom": 0, "magnetic_order": "ferromagnetic"}, "notes_on_the_results": {"notes": ["The plasma frequency is 3.14 eV in the ab plane and 3.15 along c, with a root mean square of 3.14.", "The resistivity times λ is 15.9 × 10⁻¹⁶ Ω m² in the ab plane and 16.0 along c, with a harmonic mean of 15.9.", "The mean plasma frequency is 2.09 eV for the majority spin and 2.35 eV for the minority spin, which add in squares. In these sums the two spins have 0.16 and 0.39 states per eV and atom, with root-mean-square velocities of 3.70 and 2.67 × 10⁵ m/s. With one relaxation time, the current's spin polarisation is 12%, in favour of the minority spin."]}, "run_times": {"this_property": ["r²SCAN single point with band energies, 5 runs (12 atoms, 784 k-points, spin-polarised): from 33 s (bands at 58 k-points) to 78 s (bands at 320 k-points) on 16 vCPUs (AMD EPYC), summing to 4.4 min.", "BoltzTraP2, band interpolation and Boltzmann transport, 3 runs (12 atoms, 20 bands): from 5 s (58 irreducible k-points) to 8 s (396 irreducible k-points) on 4 vCPUs (AMD EPYC), summing to 19 s.", "Together these used 72 vCPU-minutes."]}}